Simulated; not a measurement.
{"material": "amorphous C₅₈Si₂₆H₁₆ at 2.070 g/cm³", "family": "covalent amorphous films", "design": {"base": "C", "second": "Si", "second_percent": 26, "third": "H", "third_percent": 16, "fourth": null, "fourth_percent": 0, "packing": 79}, "nominal_atomic_percent": {"C": 58.0, "H": 16.0, "Si": 26.0}, "method": "One cell of this glass, which learned potentials quenched from the melt and DFT then relaxed. One cell's values scatter about the glass's. Springs hindered gas molecules from forming while it was hot, and where there is Si they also hinder any O from bonding to C or H. The density is an input. So fast a quench leaves far more dangling bonds than a real film has, and the composition may really crystallise or unmix. VASP then calculated the cells in r²SCAN+rVV10 at one k-point, without spin. A cell counts as relaxed if no force is over 0.15 eV/Å. A learned potential proposes how the ions follow a strain or a field, and directions in which it slides are pinned. That can leave one cell's modulus a fifth too high. The moduli are Voigt's averages, an upper bound. Neighbours are counted within 0.4 Å of the sum of their covalent radii but not across four-membered rings, and their means are over the atoms other than hydrogen. The mean bond length averages each kind of bond's median, and leaves out bonds to hydrogen. The formation energy is from the elements' crystals and molecules, whose runs had their own cutoff and k-meshes, with no correction. The electrons' responses are plain r²SCAN's. The spectrum is of independent electrons on a finer mesh, with the empty bands raised by HSE06's shift. The index is at 633 nm, from ε∞ in a finite field, with that spectrum's dispersion. A defect's absorption can pull a cell's index below √ε∞.", "check_against_measurements": {"summary": "Against measurements on deposited films, at their measured densities, this method's mean error, and its root-mean-square error in a change, were: Young's modulus 15% high and 31% (9 cases, and 4 with no value); index 31% high and 76% (10 cases, and 7 with no value); dielectric constant κ 4% low and 23% (13 cases, and 1 with no value). Over amorphous materials of all sorts, they were 1% high and 2% for 50 bond lengths, and 1% high and 13% for 53 coordination numbers. The index did no better than predicting no change. No formation energy or thermal conductivity was compared.", "properties": {"Young's modulus": {"bar": "missed, with an error in a change of 31%, against a bar of 22% and 143% for predicting no change", "least_change_taken_as_resolved": "37%"}, "dielectric constant κ": {"bar": "missed, with an error in a change of 23%, against a bar of 15% and 40% for predicting no change", "least_change_taken_as_resolved": "27%"}, "mean bond length": {"bar": "missed, with an error in a change of 2.7% among films, against a bar of 2% and 22% for predicting no change", "least_change_taken_as_resolved": "4%"}, "mean coordination number": {"bar": "missed, with an error in a change of 13% (15% among films), against a bar of 10% and 69% for predicting no change", "least_change_taken_as_resolved": "17%"}}, "failed": {"refractive index": "an error in a change of 76%, against a bar of 3.5% and 18% for predicting no change"}}, "atoms_in_the_cell": {"C": 66, "H": 18, "Si": 30}, "density_g_per_cm3": 2.07, "youngs_modulus_gpa": 139.326, "mean_coordination": 3.625, "mean_bond_length_angstrom": 1.788, "formation_energy_ev_per_atom": 0.39, "pressure_gpa": -4.557, "bulk_modulus_gpa": 71.411, "shear_modulus_gpa": 59.297, "hse06_gap_between_levels_at_gamma_ev": 0.852, "failures": ["It gave no response to a field. Its ε∞ was very uneven or far too large, as a level in the gap can make it, and is left out."], "structure_from_the_learned_potential": {"cubic_cell_side_angstrom": 10.987, "positions_angstrom": {"C": [[0.967, 9.187, 1.632], [2.788, 5.269, 8.171], [6.45, 5.097, 1.028], [4.154, 7.761, 10.645], [8.203, 9.935, 4.303], [10.341, 10.108, 5.706], [3.922, 2.984, 1.543], [8.826, 3.25, 4.007], [0.515, 10.957, 5.374], [5.797, 9.478, 3.49], [9.816, 8.003, 1.672], [1.74, 8.323, 10.052], [5.432, 10.824, 0.202], [10.19, 1.511, 10.417], [8.253, 10.947, 0.2], [5.851, 6.967, 7.923], [3.682, 5.83, 1.928], [0.33, 7.924, 10.627], [4.808, 0.88, 7.794], [8.996, 1.341, 6.926], [7.932, 5.287, 9.739], [10.119, 7.652, 3.012], [0.916, 6.825, 6.62], [4.161, 0.347, 10.669], [8.836, 2.179, 1.184], [1.791, 4.983, 0.075], [3.485, 10.214, 9.837], [10.466, 0.938, 9.107], [2.804, 7.631, 10.817], [0.389, 3.616, 7.703], [9.017, 5.378, 8.58], [10.387, 6.011, 8.964], [1.977, 9.876, 10.269], [1.191, 8.889, 2.989], [0.526, 5.064, 4.067], [6.56, 10.052, 7.683], [1.486, 0.528, 6.127], [3.437, 8.954, 7.283], [1.643, 0.603, 1.341], [8.429, 7.734, 1.102], [9.837, 4.916, 1.081], [4.664, 8.996, 9.917], [10.046, 9.467, 6.905], [6.216, 0.371, 7.823], [9.16, 1.035, 0.283], [0.044, 9.094, 7.968], [9.085, 0.627, 8.333], [10.036, 2.442, 3.945], [4.74, 4.925, 9.964], [7.609, 2.096, 1.796], [9.936, 3.276, 1.033], [1.761, 0.505, 7.591], [5.818, 9.592, 10.74], [0.786, 1.05, 2.296], [10.583, 2.756, 10.814], [1.869, 10.128, 0.889], [8.247, 2.66, 7.249], [6.363, 2.332, 10.002], [8.404, 8.383, 9.177], [10.952, 8.487, 0.938], [4.459, 5.419, 3.169], [0.388, 7.973, 3.654], [1.184, 4.243, 2.921], [9.442, 10.32, 4.567], [7.034, 9.698, 3.895], [2.767, 2.484, 9.689]], "H": [[3.823, 5.064, 3.981], [3.026, 4.609, 7.315], [2.898, 9.916, 1.217], [9.977, 1.487, 6.479], [4.663, 1.609, 6.987], [4.995, 10.156, 3.757], [8.41, 0.763, 6.208], [5.158, 6.152, 3.578], [9.321, 7.245, 3.629], [10.867, 7.185, 6.598], [0.313, 3.344, 10.273], [5.537, 8.646, 2.845], [7.766, 7.762, 1.978], [2.109, 9.248, 3.446], [2.118, 1.237, 5.587], [2.659, 6.858, 4.492], [7.576, 3.001, 6.454], [3.483, 8.89, 6.19]], "Si": [[7.758, 9.168, 10.82], [0.703, 10.58, 8.883], [7.529, 6.752, 8.623], [8.441, 9.799, 7.926], [9.558, 3.953, 7.439], [10.196, 7.878, 9.172], [2.15, 6.537, 1.182], [4.89, 6.112, 0.459], [1.17, 2.129, 8.421], [0.067, 5.713, 2.345], [0.173, 2.798, 2.493], [4.503, 5.988, 8.54], [2.968, 4.307, 9.802], [10.668, 0.623, 3.827], [6.435, 4.207, 10.301], [7.456, 1.633, 8.589], [6.789, 1.037, 0.507], [5.354, 4.011, 2.28], [8.19, 5.784, 0.596], [0.104, 5.736, 10.692], [3.082, 1.69, 0.523], [1.229, 6.677, 4.801], [1.719, 8.164, 7.807], [5.216, 8.665, 8.042], [10.11, 4.098, 5.032], [0.924, 5.377, 7.807], [7.207, 2.959, 3.302], [2.609, 4.237, 1.714], [3.376, 10.7, 7.986], [4.565, 1.757, 9.449]]}}, "structure_relaxed_by_dft": {"cubic_cell_side_angstrom": 10.987, "positions_angstrom": {"C": [[0.968, 9.195, 1.622], [2.747, 5.258, 8.176], [6.455, 5.094, 1.028], [4.157, 7.782, 10.639], [8.193, 9.913, 4.286], [10.315, 10.124, 5.698], [3.933, 2.956, 1.539], [8.93, 3.22, 4.012], [0.507, 10.946, 5.355], [5.796, 9.085, 3.778], [9.822, 8.031, 1.694], [1.735, 8.317, 10.016], [5.437, 10.847, 0.233], [10.17, 1.568, 10.366], [8.282, 10.964, 0.244], [5.835, 6.957, 7.909], [3.694, 5.826, 1.903], [0.324, 7.902, 10.614], [4.807, 0.92, 7.776], [8.968, 1.348, 6.885], [7.924, 5.295, 9.759], [10.137, 7.691, 3.032], [0.916, 6.874, 6.619], [4.164, 0.353, 10.69], [8.846, 2.222, 1.174], [1.786, 4.95, 0.086], [3.497, 10.226, 9.828], [10.473, 1.003, 9.06], [2.806, 7.62, 10.785], [0.314, 3.633, 7.531], [8.984, 5.433, 8.526], [10.391, 6.02, 8.938], [1.994, 9.871, 10.265], [1.184, 8.938, 2.993], [0.557, 5.107, 4.113], [6.538, 10.061, 7.665], [1.472, 0.534, 6.11], [3.416, 8.964, 7.281], [1.632, 0.618, 1.29], [8.435, 7.741, 1.118], [9.863, 4.949, 1.096], [4.685, 9.017, 9.92], [10.009, 9.51, 6.898], [6.212, 0.391, 7.81], [9.152, 1.071, 0.257], [0.017, 9.13, 7.969], [9.083, 0.661, 8.305], [10.079, 2.423, 3.993], [4.742, 4.889, 9.933], [7.653, 2.15, 1.841], [9.971, 3.303, 1.037], [1.759, 0.509, 7.568], [5.84, 9.616, 10.748], [0.755, 1.057, 2.245], [10.54, 2.815, 10.757], [1.873, 10.127, 0.868], [8.192, 2.67, 7.188], [6.377, 2.321, 10.015], [8.393, 8.391, 9.192], [10.968, 8.465, 0.938], [4.496, 5.449, 3.161], [0.403, 8.012, 3.675], [1.225, 4.257, 2.917], [9.428, 10.328, 4.519], [7.023, 9.509, 4.038], [2.717, 2.47, 9.676]], "H": [[3.86, 5.132, 3.993], [2.999, 4.578, 7.331], [2.9, 9.927, 1.219], [9.953, 1.511, 6.453], [4.661, 1.631, 6.949], [5.245, 8.482, 4.497], [8.397, 0.743, 6.178], [5.199, 6.211, 3.52], [9.341, 7.25, 3.637], [10.864, 7.235, 6.57], [0.216, 3.431, 10.17], [5.305, 9.329, 2.837], [7.762, 7.765, 1.992], [2.104, 9.317, 3.438], [2.108, 1.241, 5.565], [2.711, 6.903, 4.515], [7.494, 2.98, 6.399], [3.454, 8.915, 6.183]], "Si": [[7.773, 9.161, 10.84], [0.709, 10.593, 8.887], [7.525, 6.748, 8.639], [8.412, 9.801, 7.931], [9.467, 4.005, 7.38], [10.183, 7.89, 9.165], [2.144, 6.538, 1.164], [4.883, 6.107, 0.426], [1.108, 2.127, 8.367], [0.128, 5.691, 2.366], [0.213, 2.82, 2.486], [4.493, 5.957, 8.51], [2.957, 4.295, 9.798], [10.695, 0.547, 3.758], [6.439, 4.205, 10.304], [7.445, 1.655, 8.568], [6.787, 1.075, 0.523], [5.352, 4.028, 2.256], [8.2, 5.781, 0.603], [0.118, 5.749, 10.674], [3.078, 1.685, 0.506], [1.268, 6.733, 4.81], [1.7, 8.207, 7.823], [5.204, 8.662, 8.028], [10.248, 4.123, 5.081], [0.896, 5.41, 7.768], [7.193, 2.922, 3.386], [2.649, 4.246, 1.705], [3.379, 10.722, 7.968], [4.562, 1.769, 9.44]]}}, "run_times": ["melt and quenches on learned NEPs in LAMMPS, and an anneal on PET-MAD-S 1.6, 6 runs (112 to 114 atoms): 3,100 to 5,291 s each on 4 vCPUs (AMD EPYC, Intel Xeon).", "r²SCAN+rVV10 relaxation in VASP, 4 runs (112 to 114 atoms): 335 to 1,965 s each on 16 vCPUs (AMD EPYC, Intel Xeon).", "r²SCAN response to a field in VASP, with no result: 54 s on 16 vCPUs (Intel Xeon).", "r²SCAN+rVV10 elastic constants in VASP, 4 runs (112 to 114 atoms): 547 to 832 s each on 16 vCPUs (AMD EPYC, Intel Xeon).", "HSE06 levels in VASP, 2 runs (112 to 114 atoms): 45 to 98 s each on 16 vCPUs (AMD EPYC, Intel Xeon).", "r²SCAN optical spectrum in VASP, 2 runs (112 to 114 atoms): 375 to 956 s each on 16 vCPUs (AMD EPYC, Intel Xeon).", "r²SCAN response to a field in VASP (114 atoms): 1,527 s on 16 vCPUs (Intel Xeon).", "r²SCAN+rVV10 force constants in VASP (114 atoms): 697 s on 16 vCPUs (AMD EPYC)."]}